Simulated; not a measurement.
{"formula": "BeH2", "space_group": "Ibam", "property": "relaxed structure and ground state", "method": {"name": "r²SCAN+D4", "program": "dft", "in_general": "The crystal is relaxed with density functional theory in a plane-wave PAW code, using r²SCAN+D4, with spin. That is r²SCAN, a meta-GGA functional, with the D4 correction for dispersion forces. DFT starts from a learned potential's guess (PET-MAD or PET-OMat) where that lies near the starting structure, and from the starting structure too where the guess goes far. A few collinear magnetic orders are tried wherever a moment survives, and the relaxation keeps the starting symmetry unless such an order lowers it. All this is at 0 K, for perfectly ordered crystals, without zero-point energy, spin–orbit coupling or a Hubbard U. D4 adds an attraction between pairs of atoms, whose strength goes by their elements, their numbers of neighbours and their estimated charges, and a term for triples. For many elements the pairs' strength can change abruptly with the number of neighbours, which put steps of up to 40 meV per atom in the energies of their measured crystals as we scaled the cells. Such steps turned up with Be, Na, Mg, K, Ca, Cr, Mn, Fe, Co, Ni, Rb, Sr, Tc, Ru, Pd, In, Sn, Cs, Ba, Eu, Re, Os, Tl and Pb, though seldom with some of them. Smaller ones, of up to about 7 meV per atom, also turned up with some of the other elements, most often Mo and W."}, "notes": ["The dispersion term of r²SCAN+D4 can change abruptly with an atom's number of neighbours. As we scaled measured crystals' cells, this put steps of up to 23 meV per atom in the energies of some with Be. We didn't check this crystal or its elements' references for such a step. One could make its cell and energy wrong."], "structure": {"cell": {"a": 4.059, "b": 8.899, "c": 7.6}, "sites": [["Be", "4a", 0, 0, 0.25], ["Be", "8j", 0.1237, 0.1682, 0], ["H", "8j", 0.2247, 0.8123, 0], ["H", "16k", 0.2279, 0.0885, 0.1522]], "relaxed_in": "r²SCAN+D4", "starting_structure": "a measured one from the Crystallography Open Database", "before_relaxation": {"space_group": "Ibam", "cell": {"a": 4.16, "b": 9.082, "c": 7.707}, "sites": [["Be", "4a", 0, 0, 0.25], ["Be", "8j", 0.1253, 0.1699, 0], ["H", "8j", 0.2177, 0.8055, 0], ["H", "16k", 0.1949, 0.0895, 0.1515]]}}, "values": {"volume_Å3_per_atom": 7.63, "density_g_per_cm3": 0.8, "formation_energy_eV_per_atom": -0.108, "band_gap_eV": 5.98, "least_direct_gap_eV": 5.98, "magnetic_order": "none"}, "measured": ["Measured at an unlisted temperature: a = 4.160 Å, b = 9.082 Å and c = 7.707 Å (Smith et al., Solid State Communications 67, 491, 1988; COD 1540992). The relaxed volume is 5.7% smaller. In the measured cell, the relaxed fractional coordinates put every atom but H within 0.02 Å of its measured place, and every H within 0.14 Å. A measured place of H is often rough, above all where it was found with X-rays, which hardly see H and put it too near the atom that it is bonded to."], "notes_on_the_results": {"notes": ["Relaxed BeH₂: space group Ibam, 18 atoms in the primitive cell, 7.63 Å³ per atom, 0.80 g/cm³", "Neighbours: Be1 has 4 H at 1.42 Å [BeH₄ tetrahedron, angles 99 to 117°]. Be2 has 4 H at 1.42 Å [BeH₄ tetrahedron]. H1 has 2 Be at 1.42 Å (123° apart). H2 has 2 Be at 1.42 Å (120° apart). The shortest Be–Be distance is 2.47 Å.", "Formation energy: −0.108 eV per atom, from hcp Be (space group P6_3/mmc) and H₂ molecules.", "Magnetism: no moments survive from a start with parallel spins.", "Band gap (r²SCAN+D4): 5.98 eV, direct, at the zone-boundary point k = (0, 1, 0). Here k is in the reciprocal axes of the conventional cell."]}, "run_times": {"this_calculation": ["r²SCAN+D4 single point, 2 runs (18 atoms): 8 s (288 k-points) and 9 s (81 k-points, spin-polarised) on 4 vCPUs (Intel Xeon).", "r²SCAN+D4 relaxation (18 atoms, 81 k-points, 7 steps): 10 s on 4 vCPUs (Intel Xeon).", "r²SCAN+D4 single point with band energies, 3 runs (18 atoms, 81 k-points): from 3 s (bands at 11 k-points) to 5 s (bands at 76 k-points) on 4 vCPUs (AMD EPYC), summing to 12 s.", "Together these used 2.6 vCPU-minutes."]}}